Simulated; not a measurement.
{"formula": "Y2Pt3Si", "space_group": "R-3m", "property": "relaxed structure and formation energy", "method": {"name": "r²SCAN", "program": "our DFT code", "known_error": "On alloys and other crystals with few anions or none in our tests, it missed measured formation enthalpies by 0.05 eV per atom and volumes by 1.5% on average. Its competing phases and elements may have used any of our builds. Put on one zero, their energies agreed within 0.13 meV per atom in nine of ten, but about one magnetic run in fifty ended in another state."}, "notes": ["A learned potential took the relaxation's first steps, and DFT finished it. No distortion of lower symmetry was looked for, except any that an order of spins or orbitals brings, so the crystal may be unstable against one.", "The values with spin–orbit coupling rest on a further run, with no atom moved. All the others leave it out. In our tests on six compounds, our DFT code and VASP differed by 0.01 eV per atom on average in the coupling's effect on the formation energy.", "The hull is built from a list of measured and predicted phases of these elements, in the same method. Most of those were relaxed by a learned potential and then loosely by DFT, which in a few left the potential's cell as it was.", "In our tests the cohesive energies of 22 transition metals missed by 0.4 eV per atom on average, and a compound carries its elements' errors in proportion.", "The states at the Fermi level are averaged over about 0.1 eV.", "The formation energy is relative to hcp Y (ferromagnetic in r²SCAN, unlike the real metal; the moments lower that metal by about 40 meV per Y atom), fcc Pt and diamond Si.", "Our list of phases has no other structure of this formula, so none was compared."], "structure": {"cell": {"a": 5.496, "c": 12.379}, "sites": [["Y", "6c", 0, 0, 0.3745], ["Pt", "9d", 0.5, 0, 0.5], ["Si", "3a", 0, 0, 0]], "relaxed_in": "r²SCAN", "before_relaxation": {"source": "a calculated one from the Alexandria database", "space_group": "R-3m", "cell": {"a": 5.53, "c": 12.445}, "sites": [["Y", "6c", 0, 0, 0.3742], ["Pt", "9d", 0.5, 0, 0.5], ["Si", "3a", 0, 0, 0]]}}, "values": {"formation_energy_eV_per_atom": -1.194, "energy_above_hull_meV_per_atom": 109, "cohesive_energy_eV_per_atom": 6.19, "band_gap_eV": 0.0, "states_at_fermi_level_per_eV_per_atom": 0.34, "unenhanced_sommerfeld_coefficient_mJ_per_K2_per_mol_of_atoms": 0.81, "density_g_per_cm3": 12.17, "volume_Å3_per_atom": 17.99, "magnetic_order": "none", "formation_energy_with_spin_orbit_eV_per_atom": -1.179, "band_gap_with_spin_orbit_eV": 0.0, "states_at_fermi_level_with_spin_orbit_per_eV_per_atom": 0.35, "dimensions_of_bonding": 3, "is_polar": false, "nearest_neighbours_Å": {"Pt–Si": 2.6, "Y–Pt": 3.02}, "neighbours": {"Y": "9 Pt (3 at 3.02 and 6 at 3.16 Å), 4 Y (1 at 3.11 and 3 at 3.33 Å) and 3 Si at 3.21 Å", "Pt": "2 Si at 2.60 Å, 4 Pt at 2.75 Å and 6 Y (2 at 3.02 and 4 at 3.16 Å)", "Si": "6 Pt at 2.60 Å and 6 Y at 3.21 Å [icosahedron]"}, "lowest_mixture_of_other_formulas": [{"formula": "Y3Pt5Si", "space_group": "Imma", "share_of_atoms": 0.5, "formation_energy_eV_per_atom": -1.296, "structure_is_by_analogy": true}, {"formula": "Y2Pt3Si2", "space_group": "Pbam", "share_of_atoms": 0.389, "formation_energy_eV_per_atom": -1.297, "structure_is_by_analogy": true}, {"formula": "YPt", "space_group": "Pnma", "share_of_atoms": 0.111, "formation_energy_eV_per_atom": -1.351, "structure_is_from": "the Materials Project"}], "energy_above_that_mixture_meV_per_atom": 109}, "notes_on_the_results": {"notes": ["No lower state came from starting with parallel spins."]}, "run_times": {"relaxation_and_ground_state": ["The learned potential PET-MAD, first guess at the structure, which DFT may not use (6 atoms): 11 s on 4 vCPUs (AMD EPYC).", "Our DFT code, r²SCAN single point, 5 runs (6 atoms): from 9 s (7×7×7 k-mesh, light settings) to 18 s (1,024 k-points) on 4 vCPUs (Intel Xeon), summing to 65 s.", "Our DFT code, r²SCAN relaxation (6 atoms, 7×7×7 k-mesh, 7 steps): 19 s on 4 vCPUs (Intel Xeon).", "Our DFT code, r²SCAN relaxation (6 atoms, 1,024 k-points, 4 steps): 4 s on 16 vCPUs (AMD EPYC).", "Our DFT code, r²SCAN single point with band energies (6 atoms, 484 k-points, bands at 247 k-points): 27 s on 4 vCPUs (Intel Xeon).", "Our DFT code, r²SCAN single point with density of states (6 atoms, 243 k-points, 1,944-point k-mesh for the density of states): 20 s on 4 vCPUs (Intel Xeon).", "Our DFT code, r²SCAN+SOC single point with density of states (6 atoms, 243 k-points, 1,944-point k-mesh for the density of states): 7 s on 16 vCPUs (AMD EPYC).", "Together these used 12 vCPU-minutes."]}}